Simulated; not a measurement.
{"material": "amorphous Ni₅₀Ta₅₀", "nominal_atomic_percent": {"Ni": 50.0, "Ta": 50.0}, "how_its_cells_were_made": "The learned potential PET-MAD-S 1.6 cooled 6 melts of about 100 atoms (starting temperature 2200 to 2400 K) at 18 to 19 K/ps, with its pressure corrected to DFT's, to 45% of their starting temperature, and then to 300 K in a few ps. VASP, in r²SCAN at one k-point, without spin, then relaxed each glass's atoms and volume at 0 K. So fast a quench leaves more disorder than a real glass has, and the composition may really crystallise or unmix.", "cells": 6, "density": {"method": "The volume that VASP's r²SCAN gave after the learned potential's quench.", "known_error": "Against 31 measured amorphous metals it was 3% high on average, and its root-mean-square error in a change was 9%.", "g_per_cm3": 13.9}, "resistivity": {"method": "Calculated by the Kubo–Greenwood formula, in r²SCAN without spin, by our plane-wave PAW DFT code, at 500 eV on a shifted 3×3×3 mesh. The formula's delta function is broadened to a half-width of 0.1 eV at 1/e of its height. The cells' conductivities are averaged over the axes and then over the cells. The structure is VASP's relaxed one, with no thermal motion, so the temperature enters only by the Fermi function. Spin–orbit coupling, localisation beyond the cell, and a real sample's impurities, voids and surfaces are left out.", "known_error": "It narrowly missed our bar on 93 measured amorphous metals with under 40% of Mn, Fe and Co. It was about 10% low on average, and the root-mean-square error of the logarithm was 26% (32% among films), against 53% for one constant. By a split made afterwards, the 71 that are based on transition metals give 21% against 28%, with 83% of clearly different pairs in the right order, where our bar is 85%. All ten that measure over 300 µΩ cm came out at 0.4 to 0.7 of that. Only one of the 93 held nitrogen, and none was a boride or phosphide of an early transition metal.", "numerical_tests": "In tests on other cells, a 4×4×4 mesh moved seven resistivities by −2 to +7%. In PBEsol, 200 atoms moved three glasses' by about 1%, and raised a better conductor's by 19%. Our own sum on VASP's matrix elements agreed within 3% in three cells, in r²SCAN and PBEsol.", "cautions": ["Some of these results are doubtful; see the notes after them."], "at_300_k_microohm_cm": 161.0, "its_standard_error_over_the_cells": 3.0, "by_cell_microohm_cm": {"1": 160.0, "2": 169.0, "3": 165.0, "4": 160.0, "5": 168.0, "6": 147.0}, "at_other_broadenings_microohm_cm": {"0.05 eV": 166.0, "0.2 eV": 156.0, "0.4 eV": 150.0}, "notes_on_the_results": {"cautions": ["In cell 2, Bragg reflections are stronger than in most of our glasses, and such partial order can lower the resistivity.", "In cells 1, 4 and 5, the program found no broadening at which the conductivity is level at 300 K.", "Among the checked alloys that were calculated at 100 to 200 µΩ cm, one constant did as well as this method (22%), so a small difference from another such alloy may not be real."]}}, "thermal_conductivity": {"method": "The electrons' part is from the same Kubo–Greenwood sums, in r²SCAN without spin, by our plane-wave PAW DFT code. The vibrations' part is by the harmonic theory of Allen and Feldman, in r²SCAN without spin, by our plane-wave PAW DFT code. That relaxed the atoms of cells 1 and 2 again, and found the force constants by perturbation theory, at 500 eV and Γ with the levels smeared by 0.2 eV. They were interpolated to 4×4×4 wavevectors, and the theory's delta function was given a standard deviation of 0.5 meV. The structure is frozen at every temperature. Anharmonicity and the long free paths of sound waves are left out.", "known_error": "It failed our check on 17 totals from laboratories, with a root-mean-square error of the logarithm of 44%, against 42% for a guess from one resistivity for all. Without one paper's three Fe–Sn films, whose values are indirect, those are 27 and 39%. By a split made afterwards, the seven non-magnetic ones, all bulk glasses of Zr or Pd, give 9 and 15%, but are too few to judge by. The electrons' part has the resistivity's error. In five non-magnetic glasses the vibrations' part was 0.4 to 0.8 of what the measured total leaves after the Wiedemann–Franz law. Only room temperature was compared.", "cautions": ["Some of these results are doubtful; see the notes after them."], "total_at_300_k_w_per_m_k": 5.12, "electrons_part_at_300_k_w_per_m_k": 4.6, "their_lorenz_number_v2_per_k2": 2.47e-08, "vibrations_part_at_300_k_w_per_m_k": 0.52, "total_by_temperature_w_per_m_k": {"100 K": 1.94, "150 K": 2.76, "200 K": 3.56, "250 K": 4.34, "300 K": 5.12, "400 K": 6.69, "500 K": 8.27, "600 K": 9.86}, "notes_on_the_results": {"cautions": ["In cell 2, some interpolated modes away from Γ are imaginary, and are left out."]}}, "thermopower": {"method": "The same Kubo–Greenwood sums, in r²SCAN without spin, by our plane-wave PAW DFT code.", "known_error": "It isn't converged in the mesh or the broadening, and halving or doubling that flipped its sign in about a third of 270 alloys. In three papers' nine glasses, eight of them based on Ca or Ga, its sign was right, and its root-mean-square error was 4 µV/K, against 6 for guessing zero. It didn't follow their changes with composition.", "at_300_k_microvolt_per_k": 0.8, "its_standard_error_over_the_cells": 1.0, "at_other_broadenings_microvolt_per_k": {"0.05 eV": -1.1, "0.2 eV": 1.1}}, "density_of_states": {"method": "Our sums over the same levels, in r²SCAN without spin, by our plane-wave PAW DFT code, each broadened by exp(−x²/s²) with s = 0.15 eV, and counting both spins.", "known_error": "It wasn't checked against measurements. A measured Sommerfeld coefficient is larger than the bare one, by the electrons' coupling to vibrations and spins.", "at_the_fermi_level_per_ev_and_atom": 0.82, "bare_sommerfeld_coefficient_mj_per_k2_and_mole_of_atoms": 1.9, "by_depth_below_the_fermi_level_per_ev_and_atom": {"0.5 eV": 0.96, "1 eV": 1.16, "1.5 eV": 1.58, "2 eV": 1.81, "2.5 eV": 1.91, "3 eV": 1.99, "3.5 eV": 1.54, "4 eV": 0.94, "4.5 eV": 0.97, "5 eV": 0.67, "5.5 eV": 0.32, "6 eV": 0.22, "6.5 eV": 0.11, "7 eV": 0.16, "7.5 eV": 0.07, "8 eV": 0.08}}, "thermodynamics": {"method": "Our harmonic sums over the modes of cells 1 and 2, in r²SCAN without spin, by our plane-wave PAW DFT code, at constant volume and with no part for electrons or spins.", "known_error": "They weren't checked against measurements. They leave out anharmonicity, expansion, the glass transition and the configurational entropy.", "heat_capacity_j_per_g_k": {"100 K": 0.138, "150 K": 0.17, "200 K": 0.185, "250 K": 0.192, "300 K": 0.197, "400 K": 0.202, "500 K": 0.204, "600 K": 0.205}, "vibrational_entropy_at_300_k_j_per_k_and_mole_of_atoms": 35.8, "zero_point_energy_mev_per_atom": 29.1}, "run_times": ["r²SCAN ground state and Kubo–Greenwood sums in our DFT code, 6 runs (100 atoms): 319 to 367 s each on 16 vCPUs (AMD EPYC).", "r²SCAN relaxation, perturbation theory and Allen–Feldman sums in our DFT code, 2 runs (100 atoms): 925 to 945 s each on 16 vCPUs (AMD EPYC)."]}